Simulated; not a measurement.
{"formula": "AgAlO2", "space_group": "R-3m", "property": "spin–orbit splittings at the band edges", "method": {"name": "r²SCAN with spin–orbit coupling", "program": "dft", "known_error": "In our tests on 11 semiconductors with no atom heavier than tellurium, r²SCAN's split-off energies were typically 5% under the measured ones (in Carrier and Wei, arXiv:cond-mat/0403409), while its gaps are usually too narrow, and its spin splittings have had only one test against measurement (Sakano et al., arXiv:1205.3005)."}, "notes": ["The bands, and so the gap, were made self-consistent with spin–orbit coupling, with no atom moved.", "The crystal has an inversion, which with time reversal keeps every level twofold, so no band's spins are split.", "Coordinates of k are in the reciprocal axes of the conventional cell.", "The remaining notes are on the crystal's structure and ground state.", "r²SCAN puts Cu's and Ag's filled d levels too high, so such a compound's gap is typically 0.8 to 1.5 eV too narrow, and can close."], "structure": {"cell": {"a": 2.88, "c": 18.39}, "sites": [["Ag", "3a", 0, 0, 0], ["Al", "3b", 0, 0, 0.5], ["O", "6c", 0, 0, 0.1148]], "relaxed_in": "r²SCAN", "starting_structure": "a calculated one from the Materials Cloud three-dimensional crystals database, as copied in the data set Massive Atomic Diversity"}, "values": {"r²SCAN_gap_without_the_coupling_eV": 1.86, "r²SCAN_gap_with_the_coupling_eV": 1.85, "valence_top_at": "near k = (0.1, 0.45, 1)", "conduction_bottom_at": "Γ", "valence_spin_splitting_meV": 0, "valence_spin_splitting_coefficient_α_eV_Å": 0, "conduction_spin_splitting_meV": 0, "conduction_spin_splitting_coefficient_α_eV_Å": 0}, "measured": ["Measured: band gap 3.2 eV (3-layer polytype, powder, diffuse reflectance)."], "ground_state": {"method": "r²SCAN", "program": "dft", "energy_above_hull_meV_per_atom": 0, "magnetic_order": "none"}, "notes_on_the_results": {"notes": ["Without the coupling, neither edge is a threefold level that lies clear of the other bands, so no split-off energy is given."]}, "run_times": {"this_property": ["r²SCAN+SOC single point with band energies (4 atoms, 256 k-points, with a search for the band edges): 11 s on 4 vCPUs (AMD EPYC)."]}}